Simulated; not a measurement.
{"formula": "IrGe", "space_group": "P6_3/mmc", "property": "electric field gradients and quadrupole couplings", "method": {"name": "r²SCAN", "program": "dft", "known_error": "These runs use's own PAW data, which differ from the ground state's."}, "notes": ["The gradients are for atoms at rest. Vzz is the tensor's principal value of largest size. A coupling is the size of eQVzz/h, for the isotope's tabulated quadrupole moment Q (Stone, IAEA, INDC(NDS)-0833, 2021).", "Spin–orbit coupling is left out, which can move the gradients at and beside Ir. In our tests it moved some heavy elements' by next to nothing, and Bi's in Bi₂Se₃ by over half."], "caution": "Some of these results are doubtful; see the notes after them.", "structure": {"cell": {"a": 3.687, "c": 5.492}, "sites": [["Ir", "2a", 0, 0, 0], ["Ge", "2c", "1/3", "2/3", 0.25]], "relaxed_in": "r²SCAN", "starting_structure": "a calculated one from the Alexandria database"}, "values": {"sites": {"Ir": {"Vzz_1e21_V_per_m2": -28.8, "asymmetry": 0.0, "Vzz_axis": "along c (towards a neighbouring Ir)", "isotope": "191Ir", "quadrupole_coupling_size_MHz": 568, "highest_NQR_line_MHz": 284}, "Ge": {"Vzz_1e21_V_per_m2": 2.63, "asymmetry": 0.0, "isotope": "73Ge", "quadrupole_coupling_size_MHz": 12.5, "highest_NQR_line_MHz": 2.08}}}, "ground_state": {"method": "r²SCAN", "program": "dft", "energy_above_hull_meV_per_atom": 59, "magnetic_order": "none"}, "notes_on_the_results": {"notes": ["By Löwdin's projections in the DFT code, Ir's d orbitals hold 8.11 electrons, and dxy + dx²−y² − (dxz + dyz)/2 − dz² is +0.18, with z along the axis of Vzz. These counts move charge from anions to cations, so they compare only between sites with like neighbours, and to about 0.03 electron. A positive imbalance makes Vzz more positive, but uneven p orbitals, which aren't counted, often outweigh it.", "The gradient at Ir is less sure than the known error says.", "At Ge, a coarser mesh of k-points may change the gradient by up to a quarter, or by 0.04 × 10²¹ V/m² where it is small.", "The remaining notes are on the crystal's structure and ground state.", "The crystal lies 59 meV per atom above another structure of this formula, a measured one (COD 9008933) in space group Pnma."]}, "run_times": {"this_property": ["r²SCAN single point with electric field gradients (4 atoms, 18,900 k-points): 1.7 min on 4 vCPUs (Intel Xeon).", "r²SCAN single point with electric field gradients on a coarser k-mesh as a check (4 atoms, 7,260 k-points): 22 s on 4 vCPUs (Intel Xeon).", "r²SCAN single point (4 atoms, 3,888 k-points): 15 s on 4 vCPUs (AMD EPYC).", "Together these used 9.3 vCPU-minutes."]}}